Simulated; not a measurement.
{"formula": "BaMg2Sb2", "space_group": "P-3m1", "property": "point defect", "of": {"defect": "Ni on Mg's site"}, "method": {"name": "r²SCAN+rVV10 supercell at one k-point, searched from several starting structures in PBEsol, corrected for its size, and set against HSE06's band edges", "program": "VASP 6.6.1, with our DFT code for the band edges and the permittivity, and pydefect 0.10.1 for the correction", "known_error": "Twenty-nine levels of Ti to Cu, nearly all in tetrahedral semiconductors, were 0.2 eV from measured ones on average, but both in gaps of over 3.5 eV were 0.8 too high; formation energies were 0.5 eV off for Schottky and Frenkel pairs, nearly all in halides, and a like calculation of neutral oxygen vacancies was 0.8 eV off."}, "notes": ["Charges from +4 to −2 were calculated, in a supercell of 50 atoms whose images lie 11.6 Å apart. There, at one mean-value k-point, away from Γ, VASP relaxed 34 defect structures with PBEsol, and then, with r²SCAN+rVV10, the best at each charge that the defect held. A relaxation stops, often at its first step in the second functional, once it is predicted to gain under 4 meV more in the first or 8 meV in the second, and that gain is counted. One that runs out of steps may have up to 50 meV left. The size correction (after Kumagai and Oba) uses a static permittivity of 13.7 to 15.5 by axis.", "Where Ni has a partly filled d or f shell, its levels are less sure, since r²SCAN misplaces such a shell.", "The remaining notes are on the crystal's structure and ground state.", "Without spin–orbit coupling, a narrow gap in r²SCAN+rVV10 of a compound of Sb, Te, Hg or Tl can be too wide as well as too narrow.", "With spin–orbit coupling a gap in r²SCAN+rVV10 is usually too narrow, so it needn't be nearer the real one than the gap without."], "caution": "Some of these results are doubtful; see the notes after them.", "structure": {"cell": {"a": 4.773, "c": 8.145}, "sites": [["Ba", "1a", 0, 0, 0], ["Mg", "2d", "1/3", "2/3", 0.3764], ["Sb", "2d", "1/3", "2/3", 0.7316]], "relaxed_in": "r²SCAN+rVV10", "starting_structure": "a measured one from the Crystallography Open Database"}, "values": {"host_band_gap_eV": 1.36, "stable_charges": [1, 0, -1], "transition_levels": [{"charges": "+1/0", "above_valence_band_eV": 0.05, "below_conduction_band_eV": 1.31}, {"charges": "0/-1", "above_valence_band_eV": 0.81, "below_conduction_band_eV": 0.55}], "formation_energy_with_fermi_level_at_valence_band_top_eV": {"+2": 1.75, "+1": 1.39, "0": 1.44, "-1": 2.26, "-2": 3.85}, "formation_energy_with_fermi_level_in_mid_gap_eV": 1.44, "growth_for_these_energies": {"favours_the_defect": "most", "chemical_potentials_from_elements_at_0_K_eV": {"Ni": 0.0, "Mg": -0.88}, "in_equilibrium_with": ["solid BaNi₂Sb₂ (structure by analogy)"]}, "unpaired_electrons": {"+1": 3, "0": 2, "-1": 1}, "capture_of_a_carrier": {"charge_before": -1, "captures": "hole", "zero_phonon_line_eV": 0.81, "relaxation_energy_eV": 0.15, "mean_phonon_energy_meV": null, "huang_rhys_factor": null, "classical_barrier_to_nonradiative_capture_eV": null, "emission_peak_if_radiative_eV": 0.67, "emission_width_at_300_K_eV": 0.2}}, "ground_state": {"method": "r²SCAN+rVV10", "program": "our DFT code", "energy_above_hull_meV_per_atom": 0, "magnetic_order": "none"}, "notes_on_the_results": {"notes": ["Aligned by the mean electrostatic potential, HSE06's valence-band top lies 0.17 eV below r²SCAN+rVV10's, and its conduction-band bottom 0.09 eV above r²SCAN+rVV10's, whose gap is 1.10 eV with the supercell's settings. These values leave out spin–orbit coupling, which narrows the ground state's gap by 0.21 eV. Unless it is said below, a deep level stays put while those edges move, so its depth changes by that edge's shift.", "At a charge of 0, with two unpaired electrons and 80% of the atoms' spin on one Ni, it has 4 Sb at 2.70 to 2.76 Å and 3 Mg at 3.31 Å, where Mg had 4 Sb at 2.89 Å and 3 Mg at 3.41 Å. At a charge of −1, with one unpaired electron and 94% of the atoms' spin on one Ni, it has 4 Sb at 2.75 to 2.80 Å and 3 Mg at 3.23 to 3.29 Å, where Mg had 4 Sb at 2.89 Å and 3 Mg at 3.41 Å. At a charge of +1, with three unpaired electrons and 63% of the atoms' spin on one Ni, it has 4 Sb at 2.67 Å and 3 Mg at 3.41 to 3.49 Å, where Mg had 4 Sb at 2.89 Å and 3 Mg at 3.41 Å.", "At a charge of −1 the defect can capture a hole from the valence-band top, which frees 0.81 eV. The atoms then move, by 1.8 amu^½ Å in mass-weighted distance, and give 0.15 eV to phonons, so the emission peaks at 0.67 eV. Of that relaxation, 0.07 eV is the correction for the cell's size, mostly for the ions' polarisation beyond it. The motion and its forces are only those within the cell. They relax too little within the cell for the phonons' energy to be told from noise, but by a classical estimate the band is 0.20 eV wide at half its height at 300 K. As it came, that energy is 22 meV, for a Huang–Rhys factor of 6.5, which is only for information. The two states' parabolas cross 0.77 eV up, which is the classical barrier to capture without light. Any error in HSE06's gap passes into these energies. This isn't the light of a transition within Ni's own d or f shells, which wasn't calculated. With so little relaxation the barrier can't be told from noise either. In our tests in GaN, this method's emission peaks were 0.15 to 0.9 eV too low.", "These numbers aren't settled, and are only for information. With the Fermi level at the valence-band top, the formation energy came out at 2.86 eV at a charge of +4.", "With the Fermi level at the valence-band top, the formation energy is 2.40 eV at a charge of +3. By these runs that charge is never stable, and in a larger cell the defect may not keep it.", "At a charge of +2, where it isn't stable, the last carriers may be the band's own, which only so small a cell holds near the defect. The level (+1/0) lies inside r²SCAN's own valence band, and would leave the gap if it moved with that edge to HSE06's. The level (+1/0) lies so near the valence-band top that the charge +1 may not be stable. An electron that might trap itself beside it wasn't sought. Only the nearest neighbours are listed, so longer bonds may be left out.", "The remaining notes are on the crystal's structure and ground state.", "Learned potentials relaxed some other structures of this formula and put them higher, and DFT didn't calculate them, so one may still be lower."]}, "run_times": {"this_property": ["Our DFT code, r²SCAN single point, 2 runs (5 atoms): 6 s (75 k-points) and 9 s (288 k-points) on 4 vCPUs.", "Our DFT code, r²SCAN single point with band energies, 3 runs (5 atoms, 75 k-points): from 7 s (bands at 18 k-points) to 12 s (bands at 68 k-points) on 4 vCPUs (AMD EPYC), summing to 30 s.", "Our DFT code, HSE06 single point with band energies (5 atoms, 144 k-points, bands at 2 k-points): 50 s on 16 vCPUs (AMD EPYC).", "Our DFT code, r²SCAN single point with band energies (5 atoms, 144 k-points, bands at 4 k-points): 7 s on 4 vCPUs (AMD EPYC).", "Our DFT code, r²SCAN DFPT Γ-point phonons, permittivity and Born charges with their ground state (5 atoms, 144 k-points, 405-point k-mesh for the density and further k-points of its own for the field's response): 33 s on 16 vCPUs (AMD EPYC).", "pydefect, finite-size charge corrections, 38 runs: 2 to 3 s each on 4 vCPUs, summing to 96 s.", "Its runs, timed or not, include those on the perfect crystal, and any on an element, but not those behind its hull of competing phases."]}}